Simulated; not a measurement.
{"formula": "ScPoBr", "space_group": "Pmmn", "property": "electric field gradients and quadrupole couplings", "method": {"name": "r²SCAN+rVV10", "program": "dft", "known_error": "In our tests on 74 crystals, 83 quadrupole couplings of various elements lay typically 10% from the measured ones, and within 25% four times in five, though small ones can be far off."}, "notes": ["The gradients are for atoms at rest. Vzz is the tensor's principal value of largest size. A coupling is the size of eQVzz/h, for the isotope's tabulated quadrupole moment Q (Stone, IAEA, INDC(NDS)-0833, 2021).", "Spin–orbit coupling is left out, which can move the gradients at and beside Po. In our tests it moved some heavy elements' by next to nothing, and Bi's in Bi₂Se₃ by over half.", "We haven't compared a gradient at Po with measurement, so the known error doesn't cover it.", "The remaining notes are on the crystal's structure and ground state.", "Nearly all the compounds of Po from which the hull is built are copies of like elements' compounds, so a missing competing phase is likelier than usual.", "The ground state's two gaps alone don't show whether spin–orbit coupling has inverted the bands.", "Without spin–orbit coupling, the gap in r²SCAN+rVV10 of a compound of Pb, Bi or Po can be far wider than the real one, as it is in PbTe and Bi₂Te₃.", "With spin–orbit coupling a gap in r²SCAN+rVV10 is usually too narrow, unless the bands are inverted, so it needn't be nearer the real one than the gap without."], "structure": {"origin_choice": 2, "cell": {"a": 3.989, "b": 5.972, "c": 7.976}, "sites": [["Sc", "2a", 0.25, 0.25, 0.1394], ["Po", "2b", 0.25, 0.75, 0.1406], ["Br", "2b", 0.25, 0.75, 0.6371]], "relaxed_in": "r²SCAN+rVV10", "starting_structure": "a guess, made by putting other elements into another crystal's structure, with its cell estimated from like compounds, by learned potentials and a fit to DFT's volumes"}, "values": {"sites": {"Sc": {"Vzz_1e21_V_per_m2": 2.02, "asymmetry": 0.02, "isotope": "45Sc", "quadrupole_coupling_size_MHz": 10.8, "highest_NQR_line_MHz": 2.3}, "Po": {"Vzz_1e21_V_per_m2": 9.51, "asymmetry": 0.75}, "Br": {"Vzz_1e21_V_per_m2": -12.3, "asymmetry": 0.34, "Vzz_axis": "along b", "isotope": "79Br", "quadrupole_coupling_size_MHz": 91.9, "highest_NQR_line_MHz": 46.9}}}, "ground_state": {"method": "r²SCAN+rVV10", "program": "dft", "energy_above_hull_meV_per_atom": 32, "magnetic_order": "none"}, "notes_on_the_results": {"notes": ["By Löwdin's projections, Br's p orbital along the axis of Vzz holds 1.88 electrons, and the two across it 1.77 each on average. These counts move charge from anions to cations, so they compare only between sites with like neighbours, and to about 0.03 electron. In our tests an imbalance of under 0.2 electron followed the gradient poorly."]}, "run_times": {"this_property": ["r²SCAN+rVV10 single point with electric field gradients (6 atoms, 210 k-points): 40 s on 4 vCPUs (Intel Xeon).", "r²SCAN+rVV10 single point (6 atoms, 210 k-points): 54 s on 4 vCPUs (Intel Xeon).", "Together these used 6.3 vCPU-minutes."]}}